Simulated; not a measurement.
{"formula": "MgF2", "space_group": "P4_2/mnm", "property": "the optical frequencies, with the atoms that move in each", "method": {"name": "lattice dynamics at Γ, starting from the crystal as relaxed in vdW-DF-cx", "program": "VASP 6.6.1", "run_in": "vdW-DF-cx", "as_run": ["VASP calculated the vibrations at Γ from displacements in vdW-DF-cx, for the relaxed crystal."], "in_general": "The harmonic frequencies at the zone centre of the primitive cell are calculated in the ground state's own method and magnetic order, for a metal or an insulator. They leave out the longitudinal shift, anharmonicity and the rest of the zone, so they can't show that a crystal is stable. Against 15 or more crystals' measurements, r²SCAN's and HSE06's highest frequency was typically 2 or 3% off, more if soft. Our DFT code gives the force constants, or VASP the forces on displaced atoms, from which our own scripts take them. The scripts impose the crystal's symmetry and the acoustic sum rule, and find the modes."}, "notes": ["VASP calculated the vibrations at Γ from displacements in vdW-DF-cx, for the relaxed crystal."], "values": {"lowest_optical_vibration_at_Γ_in_cm⁻¹": 82, "highest_vibration_at_Γ_without_the_longitudinal_shift_in_cm⁻¹": 495}, "structure": {"cell": {"a": 4.666, "c": 3.08}, "sites": [["Mg", "2a", 0, 0, 0], ["F", "4f", 0.3032, 0.3032, 0]], "relaxed_in": "vdW-DF-cx", "starting_structure": "a measured one from the Crystallography Open Database"}, "notes_on_the_results": {"notes": ["Optical vibrations at Γ in cm⁻¹, each with the element that has the largest share of its kinetic energy: 82 (100% F), 200 (56% Mg), 235 (×2, 71% F), 283 (×2, 100% F), 289 (100% F), 386 (61% Mg), 393 (100% F), 399 (×2, 95% Mg), 410 (56% F), 437 (×2, 63% F), 495 (100% F). In a polar crystal these are the transverse frequencies.", "Each element's frequency in cm⁻¹, if one of its atoms moved in every primitive cell, all in step, with the other atoms held, as a root mean square over sites and directions: Mg 332 and F 310. That leaves out the forces between an atom and its own copies, the nearest 3.1 Å away, so an atom that moved alone could be far faster. The root mean square of all the frequencies at Γ, with the three acoustic ones as zero, is 318 cm⁻¹."]}, "run_times": {"this_calculation": ["VASP, vdW-DF-cx forces in one displaced cell for Γ phonons, 8 runs (6 atoms, 128 k-points): 25 to 48 s each on 16 vCPUs, summing to 4.4 min."]}}